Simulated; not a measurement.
{"formula": "MgZnRhO4", "space_group": "Imma", "property": "dielectric response", "method": {"name": "PBEsol+U (U = 3.5 eV on Rh) perturbation theory, at 0 K, in its magnetic order", "program": "dft", "known_error": "In our tests of PBEsol on magnetic insulators, nearly all with a U, the electronic permittivity was typically 17% above the measured one (17 crystals, whose mean errors ran from 5 to 40%), and the static one typically 15% off, mostly too high, and at worst by about 43% (19, many measured at room temperature), but no tested crystal had a moment on a 4d or 5d metal."}, "notes": ["HSE06, or a U, can also open a gap in a crystal that is really a metal, and an insulator's response then doesn't apply to it.", "The indices and the reflectance, at normal incidence, hold well below the gap and above the vibrations, and the polarisability is by Clausius and Mossotti's relation. A single permittivity is a mean over directions, and the single index and the reflectance follow from the mean electronic permittivity. The principal indices are listed lowest first, and the birefringence is their spread.", "Tensors have x along a and y in the plane of a and b, and a Born tensor is that of the atom at its site's listed position, with a row for each direction of the field. An element's sites are numbered in the structure's order.", "The listed frequencies are harmonic, at Γ and transverse, with each degenerate set given once. Stability away from Γ wasn't calculated.", "The remaining notes are on the crystal's structure and ground state.", "Without a U, r²SCAN can turn an insulating oxide or halide with moments into a metal.", "r²SCAN can give a metal moments that are too large, or that the real one lacks, and can choose the wrong order."], "caution": "Some of these results are doubtful; see the notes after them.", "values": {"static_permittivity": 13.2, "electronic_permittivity": 7.66, "ionic_permittivity": 5.56, "refractive_index": 2.77, "principal_refractive_indices": [2.527, 2.682, 3.066], "birefringence": 0.538, "reflectance_below_the_gap": 0.22, "electronic_polarisability_Å3_per_formula_unit": 12.3, "static_permittivity_tensor": [[12.7, 0, 0], [0, 11.3, 0], [0, 0, 15.8]], "electronic_permittivity_tensor": [[6.39, 0, 0], [0, 7.19, 0], [0, 0, 9.4]], "born_charges_e": [{"site": "Mg", "mean": 1.94, "tensor": [[1.99, 0, 0.81], [0, 1.92, 0], [1.52, 0, 1.91]]}, {"site": "Zn", "mean": 2.37, "tensor": [[2.74, 0, 0], [0, 1.71, 0], [0, 0, 2.66]]}, {"site": "Rh", "mean": 3.61, "tensor": [[2.28, 0, 0], [0, 4.43, -0.08], [0, -0.07, 4.12]]}, {"site": "O1", "mean": -1.98, "tensor": [[-1.46, 0, 0], [0, -1.38, 0.24], [0, -0.21, -3.1]]}, {"site": "O2", "mean": -1.98, "tensor": [[-2.04, 0, 0.12], [0, -2.65, 0], [0.3, 0, -1.24]]}], "infrared_active_frequencies_cm-1": [158, 162, 178, 179, 197, 295, 320, 344, 351, 429, 441, 456, 469, 489, 522, 535, 582, 591, 619, 646], "permittivity_that_each_adds": [1.08, 0.01, 0.0, 0.53, 0.14, 0.03, 0.05, 0.04, 0.05, 0.4, 0.53, 0.32, 0.12, 0.01, 1.1, 0.64, 0.23, 0.09, 0.05, 0.12], "other_optical_frequencies_cm-1": [145, 161, 172, 196, 283, 291, 321, 372, 408, 411, 432, 436, 482, 518, 519, 526, 564, 618, 646], "highest_polar_longitudinal_frequency_cm-1": 678}, "structure": {"cell": {"a": 5.886, "b": 6.082, "c": 8.403}, "sites": [["Mg", "4c", 0.25, 0.25, 0.25], ["Zn", "4e", 0, 0.25, 0.6413], ["Rh", "4a", 0, 0, 0], ["O", "8h", 0, 0.0172, 0.2339], ["O", "8i", 0.2278, 0.25, 0.0025]], "relaxed_in": "r²SCAN", "starting_structure": "a calculated one from the Alexandria database"}, "ground_state": {"method": "r²SCAN", "program": "dft", "energy_above_hull_meV_per_atom": 15, "magnetic_order": "antiferromagnetic", "kind_of_order_is_decided_in_this_method": false}, "notes_on_the_results": {"notes": ["In r²SCAN the gap is under 0.3 eV, so the crystal was relaxed again in PBEsol+U, with a U of 3.5 eV on Rh. These results are for that crystal, and the structure that is given is the one from which it began. The new cell is 0.4% smaller, and its gap on the k-mesh is 0.51 eV.", "The k-mesh may be coarse for the vibrations. It wasn't refined further, since a small error in their forces would change the static permittivity by under 4%.", "The least direct gap is only 0.73 eV in PBEsol+U, whose gaps are usually too narrow, so the electronic permittivity and the figures that grow with it may be too large. In our tests r²SCAN's ε∞ was 7% above measurement in GaAs, but 29% in Cu₂O, whose band edge has d states.", "Of the 5.56 that the ions add to the mean permittivity, 1.10 comes from the vibration at 522 cm⁻¹ (kinetic energy 75% O and 23% Rh), 1.08 from that at 158 cm⁻¹ (66% Zn, 17% O and 11% Mg) and 0.64 from that at 535 cm⁻¹ (80% O and 20% Rh). The polar vibrations' mean frequency, weighted by what each adds and taken over inverse squares, is 263 cm⁻¹.", "The lowest optical vibration's kinetic energy is 96% Zn, and the highest one's 100% O.", "The crystal has no gap in r²SCAN, and a separate run found one of 1.57 eV in HSE06.", "With so narrow a gap the electronic permittivity can be far off.", "The structure's symmetry forbids piezoelectricity.", "A separate calculation in HSE06, on the structure that is given, gave a mean electronic permittivity of 5.22. HSE06 was usually the nearer to measurement in our tests on magnets, so this record's electronic permittivity and indices may be too high by more than its known error says. But with so narrow a gap HSE06's can be far off too.", "The remaining notes are on the crystal's structure and ground state.", "The magnetic order is undecided, since the lowest states are too close to rank with confidence.", "The ground state leaves out spin–orbit coupling, which is strong on Rh, and can change or remove the moments, and with them the order and any gap."]}, "run_times": {"this_property": ["PBEsol+U single point, 4 runs (14 atoms, spin-polarised): from 10 s (45 k-points, light settings) to 17 s (4×4×4 k-mesh) on 4 vCPUs (Intel Xeon), summing to 54 s.", "PBEsol+U single point, 2 runs (14 atoms, spin-polarised): 10 s (288 k-points) and 14 s (360 k-points) on 16 vCPUs (Intel Xeon).", "PBEsol+U search for the lowest filling of the orbitals, 2 runs (14 atoms, 16 k-points, spin-polarised, light settings): 8 to 41 s each on 4 vCPUs (Intel Xeon).", "PBEsol+U relaxation (14 atoms, 5×5×5 k-mesh, spin-polarised, 5 steps): 11 s on 16 vCPUs (Intel Xeon).", "PBEsol+U single point with band energies, 2 runs (14 atoms, 288 k-points, spin-polarised): 12 s (bands at 37 k-points) and 27 s (bands at 239 k-points) on 16 vCPUs (Intel Xeon).", "PBEsol+U DFPT Γ-point phonons, permittivity and Born charges with their ground state (14 atoms, 288 k-points, further k-points of its own for the field's response, spin-polarised): 3.3 min on 16 vCPUs (Intel Xeon).", "Together these used 79 vCPU-minutes."]}}